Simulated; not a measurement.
{"formula": "SrIr6SiAs3", "space_group": "P-6m2", "property": "orbital make-up of the electronic states", "method": {"name": "r²SCAN, with Löwdin's projections of the states", "program": "our DFT code", "known_error": "In our tests on 61 crystals, our DFT code and VASP agreed within 0.05 eV on a centre and 1 point on a share nine times in ten, but another choice of orbitals often changes a share by 10 to 60% of itself, and typically moves a centre by 0.1 eV, or by 0.3 for an early metal's d and 0.7 for a metal's p."}, "notes": ["Our DFT code projects the states on free atoms' orbitals, made orthogonal by Löwdin's method, and our own script averages over energy, so counts and shares are approximate.", "A shell's centre is the mean energy of the middle 80% of its filled states, over all its element's atoms, and its marks are the means around their 10% and 90% points. Its count includes its share of the bonds, so a formally empty shell has one too.", "Energies are from the Fermi level, and states are counted down to −12 eV, or −17 for Si 3p, As 4s and As 4p. A shell may have gaps between its marks, so its centre is a mean and needn't be a level. Weight in a distant band can pull a mark far out, and the centre too.", "Densities of states are of both spins, and are converged to about 5%, except beside narrow peaks and in dips. Those at the Fermi level are averaged over about 0.1 eV, so beside a steep edge they take in its tail.", "The rest of the states lies in shells that aren't named, such as most elements' outer s, or in no orbital, as between the atoms. Most metals' empty p shells aren't projected on, so their neighbours' counts and shares take in part of that weight.", "The empty d shell of Sr is projected on for the shares, and not for the counts.", "The d shell of Sr is wide enough to take in part of the neighbours' states, so its weight at the Fermi level can be too high.", "These states are calculated without spin–orbit coupling, which would split Ir 5d."], "structure": {"cell": {"a": 7.18, "c": 3.88}, "sites": [["Sr", "1a", 0, 0, 0], ["Ir", "3j", 0.5303, 0.4697, 0], ["Ir", "3k", 0.2048, 0.7952, 0.5], ["Si", "1c", "1/3", "2/3", 0], ["As", "3k", 0.8101, 0.1899, 0.5]], "relaxed_in": "r²SCAN", "starting_structure": "a calculated one from the Open Quantum Materials Database"}, "values": {"filled_shells": {"Ir 5d": {"electrons_per_atom": 8.0, "centre_eV": -3.53, "lower_mark_eV": -6.4, "upper_mark_eV": -1.4}, "Si 3p": {"electrons_per_atom": 2.8, "centre_eV": -5.96, "lower_mark_eV": -8.2, "upper_mark_eV": -2.6}, "As 4s": {"electrons_per_atom": 1.6, "centre_eV": -12.67, "lower_mark_eV": -14.1, "upper_mark_eV": -6.6}, "As 4p": {"electrons_per_atom": 3.5, "centre_eV": -5.37, "lower_mark_eV": -7.9, "upper_mark_eV": -2.0}}, "states_at_the_fermi_level_per_eV_per_atom": 0.39, "mean_states_per_eV_per_atom_in_ranges_from_the_fermi_level": {"−1.5 to 0 eV": 0.38, "−0.3 to 0 eV": 0.37, "0 to 0.3 eV": 0.45, "0 to 1.5 eV": 0.45}, "shares_at_the_fermi_level_percent": {"Ir 5d": 75, "As 4p": 13, "Sr 4d": 3, "Si 3p": 2, "As 4s": 2, "the rest": 5}, "states_at_the_fermi_level_per_eV_per_atom_of_its_element": {"Sr 4d": 0.12, "Ir 5d": 0.53, "Si 3p": 0.1, "As 4s": 0.03, "As 4p": 0.18}}, "ground_state": {"method": "r²SCAN", "program": "our DFT code", "energy_above_hull_meV_per_atom": 64, "magnetic_order": "none"}, "notes_on_the_results": {"notes": ["Within 1.5 eV of the Fermi level the density of states, per eV and atom and averaged over about 0.1 eV, is highest (0.73) at the lower end of that range. Within 1.5 eV of the Fermi level it is lowest (0.25) at −0.60 eV."]}, "run_times": {"this_property": ["Our DFT code, r²SCAN single point with density of states, 2 runs (11 atoms, 324 k-points, 2,057-point k-mesh for the density of states): 30 to 40 s each on 16 vCPUs.", "Of these, the runs added for the analysis of the shells (methods run: r²SCAN) used 8.0 vCPU-minutes.", "Of these, the runs added for the analysis of the Fermi level (methods run: r²SCAN) used 11 vCPU-minutes.", "A calculation may also rest on runs that weren't added for it."]}}